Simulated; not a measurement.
{"property": "hyperfine couplings of a paramagnetic defect, as ESR and ENDOR would see them", "host": "β-Si₃N₄", "formula": "Si3N4", "defect": "C on a site of N next to Si on a site of N", "symbol": "C_N–Si_N", "charge": -1, "spin_S": "1/2", "lies_on": "site 1 of N's 2 kinds (3 Si at a mean 1.73 Å in the crystal) and site 1 of N's 2 kinds (3 Si at a mean 1.73 Å in the crystal)", "method": "Every coupling is calculated by DFT, and not measured, in the plane-wave PAW program VASP 6.6.1 (a patched build), with the tensors as in Szász, Hornos, Marsman and Gali (Phys. Rev. B 88, 075202). Each is under its method's name: the screened hybrid HSE06; DD-PBE0, an unscreened hybrid with a share of 1/ε∞ = 0.248 of exact exchange (with ε∞ from r²SCAN in our DFT code); the meta-GGA r²SCAN; or the GGA PBEsol. With less exact exchange a trapped carrier tends to spread further. The cell has 168 sites, on r²SCAN's lattice from our DFT code, with the Γ point alone, a cutoff of 400 eV and the PAW files C, N and Si_GW. The starting structure and the spin came from an earlier search over sites, shapes and spins, in r²SCAN and HSE06 in our DFT code. HSE06 relaxed it at that spin, aiming at forces under 0.05 eV/Å. Each method was then made self-consistent at that one structure and spin, from HSE06's orbitals. The contact term includes VASP's perturbative term for the core's polarisation at C and N, which VASP finds with a GGA's potential in every method. It leaves out the frozen core's polarisation at Si. The calculation is scalar-relativistic, with no spin–orbit coupling, and so has no g shift and no orbital term. It has no vibrations either. Nuclear spins, moments and abundances are from EasySpin's table, after Stone (IAEA INDC(NDS)-0658 and 0650).", "lab_check": "For nuclei other than transition-metal guests' own, the method passed its check against 73 measured couplings of 45 centres: HSE06's median error in a coupling's size was 7%, with 65 within 30%. DD-PBE0's was 7%, r²SCAN's 10% and PBEsol's 19%. HSE06's median error in 16 measured quadrupole couplings' sizes was 8%, and 58 of 71 centres had the point group of their source's model. Signs weren't checked, and many of the measured values were read from abstracts or from others' tables. Another 8 measured centres have no finished calculation.", "known_error": "In tests in HSE06 on a few centres, the largest coupling of the atom with the most spin changed by up to 7% in a cell twice as large (5 centres, in SiC, AlN, Si₃N₄ and HfO₂), by up to 3% with a higher cutoff and finer grids (9 centres), and by under 1% when relaxed further (10). In the first two of those tests, weaker couplings changed by up to 11% and 6%. All of those were at the Γ point. For five more centres in smaller cells of InGaZnO₄, In₂O₃ and ZnO, three of them at a mean-value point, the higher cutoff and finer grids changed none by over 4%. In narrower gaps the spin reaches further, and the errors are larger: for Se⁺ in Si, in PBEsol, 512 sites on a mesh changed the nearest Si's coupling by about 20%, and a weaker one by over a factor of two. Each PAW file was tested on a few small radicals or free ions, against all-electron X2C in PySCF in the same functional, with the coupling's operator by our own code. Each isotope below has VASP's error in a for the worst test with s-like spin, and for the worst with pure p or d spin, whose a comes from polarisation alone, where there was such a test. Those errors are percentages of the all-electron HSE06 value, and a positive one lies on the side away from zero. With p or d spin, much of r²SCAN's and PBEsol's difference from HSE06 in a is this error in the core's treatment, so b and the atoms' spins compare the functionals more fairly. The field gradients weren't tested in that way. Quadrupole couplings of B, Zn, Ga, Ge and In may be somewhat off. Searching 61 defects again, with three times the random moves, found a lower state at 7 of their 183 stable charges (4%).", "definitions": "Couplings are for H = S·A·I, with the state's whole spin S, and include the sign of the isotope's magnetic moment. The isotropic part a is the contact term. The axial part b is half of the dipolar principal value of largest size, so an axial tensor has a + 2b along its axis and a − b across it. At g = 2, 28.0 MHz splits a line by 1 mT. Vzz is the electric field gradient's principal value of largest size, and η is |Vxx − Vyy|/|Vzz|. In the methods other than HSE06, b and Vzz are from the principal values whose axes lie nearest to HSE06's. An atom's spin is the net spin, in electrons, of all the space that is nearer to it than to any other atom, so a vacancy's is shared among its neighbours. The parts by angular momentum are those within its PAW sphere, which misses much of a diffuse orbital and can take in some of a neighbour's. Places are in Å from the defect's middle. They and the axes are in the Cartesian frame of the primitive cell below. A small v is a vacancy.", "notes": ["In the search this charge was never the lowest, at any Fermi level in the gap, so it would be seen only out of equilibrium, as after light or irradiation."], "structure_in_HSE06": {"in_words": "One Si lies 0.68 Å from a 3-fold site of N, with 1 C at 1.95 Å and 4 Si at 2.11 to 2.73 Å. One C lies on a 3-fold site of N, with 4 Si at 1.82 to 1.95 Å. Those two atoms are 1.95 Å apart.", "atoms_as_element_x_y_z_spin": ["Si 0.03 -0.06 -0.97 0.18", "C -0.03 0.06 0.97 0.08", "Si -1.50 1.11 1.23 0.02", "Si 1.65 0.76 1.22 0.01", "Si -0.22 -1.78 1.12 0.07", "Si -0.21 -2.04 -1.66 0.20", "Si 1.88 0.87 -1.60 0.01", "Si -1.67 1.18 -1.59 0.02"]}, "spin_on_all_atoms_by_element": {"HSE06": {"C": 0.08, "N": 0.27, "Si": 0.64}, "DD-PBE0": {"C": 0.08, "N": 0.27, "Si": 0.64}, "r²SCAN": {"C": 0.09, "N": 0.27, "Si": 0.64}, "PBEsol": {"C": 0.07, "N": 0.29, "Si": 0.64}}, "isotopes": {"¹³C": {"I": "1/2", "γ/2π_MHz/T": 10.708, "natural_abundance_percent": 1.07, "tests_on_radicals": {"with s-like spin": {"all_electron_a_in_HSE06_MHz": 288, "VASP's_error_percent": {"HSE06": 1, "r²SCAN": 9, "PBEsol": 5}}, "with pure p spin": {"all_electron_a_in_HSE06_MHz": 83.2, "VASP's_error_percent": {"HSE06": 5, "r²SCAN": 40, "PBEsol": 19}}, "VASP's_error_in_b_in_HSE06_percent": 3}}, "²⁹Si": {"I": "1/2", "γ/2π_MHz/T": -8.465, "natural_abundance_percent": 4.6832, "tests_on_radicals": {"with s-like spin": {"all_electron_a_in_HSE06_MHz": -416, "VASP's_error_percent": {"HSE06": 1, "r²SCAN": -5, "PBEsol": 2}}, "with pure p spin": {"all_electron_a_in_HSE06_MHz": -145, "VASP's_error_percent": {"HSE06": 3, "r²SCAN": -15, "PBEsol": 8}}, "VASP's_error_in_b_in_HSE06_percent": -1}}, "¹⁴N": {"I": "1", "γ/2π_MHz/T": 3.078, "Q_barn": 0.02044, "natural_abundance_percent": 99.632, "tests_on_radicals": {"with s-like spin": {"all_electron_a_in_HSE06_MHz": 127, "VASP's_error_percent": {"HSE06": 2, "r²SCAN": 13, "PBEsol": 5}}, "with pure p spin": {"all_electron_a_in_HSE06_MHz": 26.2, "VASP's_error_percent": {"HSE06": 6, "r²SCAN": 67, "PBEsol": 22}}, "VASP's_error_in_b_in_HSE06_percent": 3}}}, "about_the_shells": "No symmetry was imposed on the runs. The approximate point group has those of the crystal's operations that keep the nearby atoms within 0.07 Å (0.2 Å in a flexible network, if its bonds match), and the main spins and their couplings within 15%, in HSE06 or on a mesh if one was run. Spins and tensors are averaged over it, since the supercell and its k-point often have less symmetry than the defect. Where they split like nuclei by more than that, the group found is too low. A shell is the nuclei of one element that lie about as far from the defect's middle and whose principal values match within about 5% of the largest, by symmetry or by chance. Its values are their mean, and its place, neighbours and axis are those of one of them. Only the defect's own atoms, those with the most spin and the most strongly coupled are given, and none that lies nearly as close to the defect's image in the next cell. The values are for one frozen structure, whose spin can be gathered on fewer atoms than ESR finds. A real centre that hops or tunnels between like distortions shows their average, and one on another of the host's sites may differ.", "approximate_point_group": "C1", "shells": [{"nucleus": "¹³C", "count": 1, "role": "the defect's own", "place_Å": "-0.03 0.06 0.97", "from_the_nearest_atom_with_the_most_spin_Å": 3.37, "neighbours": "4 Si at 1.82 to 1.95 Å", "spin_on_each_atom": {"HSE06": 0.084, "DD-PBE0": 0.084, "r²SCAN": 0.086, "PBEsol": 0.071}, "spin_in_its_sphere_in_HSE06": {"s": 0.011, "p": 0.032}, "isotropic_a_MHz": {"HSE06": 79.1, "DD-PBE0": 79.6, "r²SCAN": 87.2, "PBEsol": 63.2}, "core's_part_of_a_in_HSE06_MHz": -4.96, "axial_b_MHz": {"HSE06": 6.15, "DD-PBE0": 6.21, "r²SCAN": 6.39, "PBEsol": 4.96}, "principal_values_in_HSE06_MHz": [91.4, 73.5, 72.4], "axis_of_b_in_HSE06": "-0.01 0.27 0.96"}, {"nucleus": "²⁹Si", "count": 1, "role": "the defect's own", "place_Å": "0.03 -0.06 -0.97", "from_the_nearest_atom_with_the_most_spin_Å": 2.11, "neighbours": "1 C at 1.95 Å and 3 Si at 2.11 to 2.19 Å", "spin_on_each_atom": {"HSE06": 0.178, "DD-PBE0": 0.179, "r²SCAN": 0.17, "PBEsol": 0.152}, "spin_in_its_sphere_in_HSE06": {"s": 0.005, "p": 0.013, "d": 0.034}, "isotropic_a_MHz": {"HSE06": -46.8, "DD-PBE0": -46.8, "r²SCAN": -36.1, "PBEsol": -52.3}, "axial_b_MHz": {"HSE06": -8.82, "DD-PBE0": -8.84, "r²SCAN": -9.12, "PBEsol": -6.89}, "principal_values_in_HSE06_MHz": [-64.4, -41.7, -34.2], "axis_of_b_in_HSE06": "0.37 -0.51 0.78"}, {"nucleus": "²⁹Si", "count": 1, "role": "the one with the most spin in HSE06", "place_Å": "-0.21 -2.04 -1.66", "neighbours": "3 N at 1.73 to 1.76 Å and 1 Si at 2.11 Å", "spin_on_each_atom": {"HSE06": 0.201, "DD-PBE0": 0.201, "r²SCAN": 0.199, "PBEsol": 0.176}, "spin_in_its_sphere_in_HSE06": {"s": 0.011, "p": 0.031, "d": 0.036}, "isotropic_a_MHz": {"HSE06": -102, "DD-PBE0": -102, "r²SCAN": -100, "PBEsol": -117}, "axial_b_MHz": {"HSE06": -12.4, "DD-PBE0": -12.4, "r²SCAN": -12.7, "PBEsol": -10.3}, "principal_values_in_HSE06_MHz": [-127, -92.4, -87.6], "axis_of_b_in_HSE06": "0.10 -0.55 0.83"}, {"nucleus": "²⁹Si", "count": 1, "place_Å": "-1.67 1.18 -1.59", "from_the_nearest_atom_with_the_most_spin_Å": 3.55, "neighbours": "3 N at 1.73 to 1.74 Å and 1 Si at 2.19 Å", "spin_on_each_atom": {"HSE06": 0.021, "DD-PBE0": 0.022, "r²SCAN": 0.021, "PBEsol": 0.02}, "spin_in_its_sphere_in_HSE06": {"s": 0.007, "p": 0.007, "d": 0.002}, "isotropic_a_MHz": {"HSE06": -67.0, "DD-PBE0": -67.5, "r²SCAN": -67.5, "PBEsol": -61.5}, "axial_b_MHz": {"HSE06": -3.09, "DD-PBE0": -3.12, "r²SCAN": -3.13, "PBEsol": -2.59}, "principal_values_in_HSE06_MHz": [-73.2, -64.5, -63.3], "axis_of_b_in_HSE06": "0.76 -0.42 0.50"}, {"nucleus": "²⁹Si", "count": 1, "place_Å": "-2.55 -3.33 -0.19", "from_the_nearest_atom_with_the_most_spin_Å": 3.05, "neighbours": "4 N at 1.69 to 1.74 Å", "spin_on_each_atom": {"HSE06": 0.011, "DD-PBE0": 0.011, "r²SCAN": 0.012, "PBEsol": 0.011}, "spin_in_its_sphere_in_HSE06": {"s": 0.005, "p": 0.006}, "isotropic_a_MHz": {"HSE06": -50.6, "DD-PBE0": -50.4, "r²SCAN": -57.2, "PBEsol": -54.8}, "axial_b_MHz": {"HSE06": -2.28, "DD-PBE0": -2.29, "r²SCAN": -2.41, "PBEsol": -1.99}, "principal_values_in_HSE06_MHz": [-55.2, -48.4, -48.2], "axis_of_b_in_HSE06": "0.82 0.58 0.00"}, {"nucleus": "²⁹Si", "count": 1, "place_Å": "2.23 -2.94 -3.14", "from_the_nearest_atom_with_the_most_spin_Å": 2.99, "neighbours": "4 N at 1.69 to 1.73 Å", "spin_on_each_atom": {"HSE06": 0.012, "DD-PBE0": 0.012, "r²SCAN": 0.012, "PBEsol": 0.014}, "spin_in_its_sphere_in_HSE06": {"s": 0.005, "p": 0.004, "d": 0.001}, "isotropic_a_MHz": {"HSE06": -47.9, "DD-PBE0": -47.6, "r²SCAN": -50.3, "PBEsol": -57.6}, "axial_b_MHz": {"HSE06": -1.72, "DD-PBE0": -1.72, "r²SCAN": -1.79, "PBEsol": -1.88}, "principal_values_in_HSE06_MHz": [-51.4, -46.3, -46.2], "axis_of_b_in_HSE06": "0.82 0.09 -0.56"}, {"nucleus": "¹⁴N", "count": 1, "place_Å": "-1.06 -2.43 -3.14", "from_the_nearest_atom_with_the_most_spin_Å": 1.75, "neighbours": "3 Si at 1.71 to 1.75 Å", "spin_on_each_atom": {"HSE06": 0.055, "DD-PBE0": 0.055, "r²SCAN": 0.055, "PBEsol": 0.052}, "spin_in_its_sphere_in_HSE06": {"s": 0.014, "p": 0.025}, "isotropic_a_MHz": {"HSE06": 44.7, "DD-PBE0": 44.6, "r²SCAN": 45.9, "PBEsol": 44.4}, "core's_part_of_a_in_HSE06_MHz": -1.09, "axial_b_MHz": {"HSE06": 2.03, "DD-PBE0": 2.04, "r²SCAN": 2.05, "PBEsol": 1.83}, "principal_values_in_HSE06_MHz": [48.8, 42.9, 42.5], "axis_of_b_in_HSE06": "0.38 0.69 0.62", "quadrupole_coupling_eQVzz/h_MHz": {"HSE06": -2.03, "DD-PBE0": -2.04, "r²SCAN": -1.94, "PBEsol": -1.88}, "η_in_HSE06": 0.28}, {"nucleus": "²⁹Si", "count": 1, "place_Å": "-0.22 -1.78 1.12", "from_the_nearest_atom_with_the_most_spin_Å": 2.79, "neighbours": "3 N at 1.74 to 1.79 Å and 1 C at 1.86 Å", "spin_on_each_atom": {"HSE06": 0.07, "DD-PBE0": 0.07, "r²SCAN": 0.072, "PBEsol": 0.067}, "spin_in_its_sphere_in_HSE06": {"s": 0.002, "p": 0.012, "d": 0.013}, "isotropic_a_MHz": {"HSE06": -13.1, "DD-PBE0": -12.9, "r²SCAN": -11.5, "PBEsol": -19.7}, "axial_b_MHz": {"HSE06": -4.74, "DD-PBE0": -4.72, "r²SCAN": -5.01, "PBEsol": -5.07}, "principal_values_in_HSE06_MHz": [-22.6, -8.53, -8.21], "axis_of_b_in_HSE06": "-0.55 0.01 0.83"}], "agreement_between_methods": {"about": "Each is against HSE06. The overlap is 1 − Σ|s − s′|/Σ(|s| + |s′|) over all atoms, and is 1 where their spins are the same. The counts and the mean are over the shells above that have a principal value of 5 MHz or more in HSE06, and the mean is of the changes' sizes, in the principal value whose axis lies nearest to that of HSE06's largest. DD-PBE0 has nearly HSE06's share of exact exchange in this host, so their agreement is little test.", "DD-PBE0": {"overlap_of_the_atoms'_spins": 1.0, "shells_with_the_same_sign_of_a": "8 of 8", "same_strongest_shell": true, "mean_change_in_the_largest_principal_value_percent": 0}, "r²SCAN": {"overlap_of_the_atoms'_spins": 0.98, "shells_with_the_same_sign_of_a": "8 of 8", "same_strongest_shell": true, "mean_change_in_the_largest_principal_value_percent": 6}, "PBEsol": {"overlap_of_the_atoms'_spins": 0.92, "shells_with_the_same_sign_of_a": "8 of 8", "same_strongest_shell": true, "mean_change_in_the_largest_principal_value_percent": 12}}, "host_crystal": {"space_group": "P6_3/m", "primitive_cell_Å": ["0.0000 0.0000 -2.9061", "3.8027 -6.5865 0.0000", "-7.6055 0.0000 0.0000"], "supercell_matrix": [[0, 2, 1], [0, 1, -1], [-4, -1, 0]], "nearest_image_Å": 13.2}, "run_times": ["a rough start in PBEsol or PBEsol+U, an HSE06 relaxation, and the couplings in HSE06 and then in the three other methods, in VASP (168 atoms): 4,709 s on 16 vCPUs (AMD EPYC)."]}